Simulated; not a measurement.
{"formula": "KHAs2O6", "space_group": "P2_1/c", "property": "Bader charges", "method": {"name": "r²SCAN, with Bader's analysis of the density", "program": "our DFT code", "known_error": "In our tests on over 100 crystals, our DFT code's and VASP's mean charges of an element differed by 0.01 e in the median, and by about 0.3 e at most, in perchlorates, where our DFT code's match a calculation with all the electrons."}, "notes": ["Sites are numbered by element in the order of the structure's list, and are given only where an element's atoms differ by 0.05 e or more.", "A Bader charge is not an oxidation state: in a salt it's usually smaller, and in an alloy it also counts how the atoms share the space.", "Our own script averages the atoms' charges, and gives any maximum of the density on a bond between two like atoms of a non-metal or metalloid to those atoms.", "The remaining notes are on the crystal's structure and ground state.", "The gap in r²SCAN is typically 20 to 30% too narrow, by our tests."], "structure": {"cell": {"a": 6.073, "b": 9.722, "c": 9.138, "beta": 94.92}, "sites": [["K", "4e", 0.1068, 0.1922, 0.4734], ["H", "4e", 0.0525, 0.5448, 0.2868], ["As", "4e", 0.3422, 0.6119, 0.7558], ["As", "4e", 0.3876, 0.5986, 0.4163], ["O", "4e", 0.1133, 0.56, 0.8228], ["O", "4e", 0.12, 0.6291, 0.3321], ["O", "4e", 0.2985, 0.686, 0.5861], ["O", "4e", 0.335, 0.0698, 0.9948], ["O", "4e", 0.4663, 0.5179, 0.241], ["O", "4e", 0.4902, 0.7325, 0.8621]], "relaxed_in": "r²SCAN", "starting_structure": "a measured one from the Crystallography Open Database"}, "values": {"mean_charges_e": {"K": 0.9, "H": 0.64, "As": 2.87, "O": -1.21}, "charges_of_unlike_sites_e": {"As1": 2.83, "As2": 2.91}, "mean_basin_volumes_Å3": {"K": 20.7, "H": 1.6, "As": 6.8, "O": 15.9}}, "ground_state": {"method": "r²SCAN", "program": "our DFT code", "energy_above_hull_meV_per_atom": 0, "magnetic_order": "none"}, "notes_on_the_results": {"notes": ["The basins leave out 2% of the cell, where the density is under 0.001 electrons per bohr³."]}, "run_times": {"this_property": ["Our DFT code, r²SCAN single point with Bader charges (40 atoms, 72 k-points): 36 s on 16 vCPUs (AMD EPYC)."]}}